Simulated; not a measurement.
{"formula": "TaV5Mo4", "space_group": "P4/mmm", "property": "plasma frequency and Fermi velocity", "method": {"name": "r²SCAN", "program": "The DFT code and BoltzTraP2 26.3.1", "known_error": "In our tests on 28 metals, its plasma frequencies missed the measured ones by 13% in the median and were mostly too high, most of all in the magnets Fe and FeSn, at 1.7 and 2.6 times the measured."}, "notes": ["BoltzTraP2 interpolated the bands from 6045 irreducible k-points. The sums over the Fermi surface are at 300 K, without spin–orbit coupling. The plasma frequency is Drude's, unscreened. All electrons are taken to have one mean free path λ, which isn't calculated. Correlations that make electrons heavier are left out."], "structure": {"cell": {"a": 3.069, "c": 15.456}, "sites": [["Ta", "1a", 0, 0, 0], ["V", "1d", 0.5, 0.5, 0.5], ["V", "2h", 0.5, 0.5, 0.1083], ["V", "2h", 0.5, 0.5, 0.3033], ["Mo", "2g", 0, 0, 0.203], ["Mo", "2g", 0, 0, 0.4014]], "relaxed_in": "r²SCAN", "starting_structure": "a calculated one from the Alexandria database"}, "values": {"plasma_frequency_eV": 6.37, "rms_fermi_velocity_1e5_m_per_s": 4.89, "resistivity_times_mean_free_path_1e-16_ohm_m2": 6.56, "lowest_plasma_frequency_eV": 5.08, "highest_plasma_frequency_eV": 6.92, "resistivity_times_mean_free_path_along_best_axis_1e-16_ohm_m2": 5.56, "resistivity_times_mean_free_path_along_worst_axis_1e-16_ohm_m2": 10.3}, "ground_state": {"method": "r²SCAN", "program": "dft", "energy_above_hull_meV_per_atom": 43, "magnetic_order": "none"}, "notes_on_the_results": {"notes": ["The plasma frequency is 6.92 eV in the ab plane and 5.08 along c, with a root mean square of 6.37. On their own k-mesh, these sums have 0.95 states per eV and atom at the Fermi level.", "The resistivity times λ is 5.56 × 10⁻¹⁶ Ω m² in the ab plane and 10.3 along c, with a harmonic mean of 6.56."]}, "run_times": {"this_property": ["r²SCAN single point with band energies (10 atoms, 324 k-points, bands at 63 k-points): 15 s on 4 vCPUs (AMD EPYC).", "r²SCAN single point with band energies, 15 runs (10 atoms, 324 k-points): from 9 s (bands at 144 k-points) to 27 s (bands at 1,209 k-points) on 16 vCPUs (AMD EPYC), summing to 4.8 min.", "BoltzTraP2, band interpolation and Boltzmann transport, 5 runs (10 atoms, 15 bands): from 6 s (63 irreducible k-points) to 49 s (2,277 irreducible k-points) on 4 vCPUs (AMD EPYC), summing to 85 s.", "BoltzTraP2, band interpolation and Boltzmann transport (10 atoms, 15 bands, 6,045 irreducible k-points): 2.9 min on 32 vCPUs (AMD EPYC).", "Together these used 2.9 vCPU-hours."]}}